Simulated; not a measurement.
{"formula": "Rb2BrCl", "space_group": "R-3m", "property": "refractive index and optical absorption", "method": {"name": "r²SCAN+rVV10 by independent particles, moved to HSE06's gap, without excitons, local fields, phonons or spin–orbit coupling", "program": "dft", "known_error": "In our tests on 54 crystals with direct gaps over 1.2 eV, it missed the refractive index measured below the gap by 3% on average, while Abbe numbers were about a quarter too high, and absorption near the edge was often only half the measured."}, "notes": ["The onsets rest on HSE06's gap, which is too narrow in such halides, and leave out excitons, which lower a real edge and so take back part of that error. In our tests on five, that gap lay from 1.5 eV under the measured edge of absorption to 0.3 above it.", "The remaining notes are on the crystal's structure and ground state.", "The gap of a halide in r²SCAN+rVV10 is typically 25 to 35% too narrow, by our tests."], "caution": "Some of these results are doubtful; see the notes after them.", "values": {"refractive_index_at_long_wavelengths": 1.58, "electronic_permittivity": 2.48, "refractive_index_at_589_nm": 1.6, "refractive_index_at_589_nm_by_polarisation": {"across c": 1.59, "along c": 1.6}, "birefringence_at_long_wavelengths": 0.001, "birefringence_at_589_nm": 0.001, "abbe_number": 43, "onset_of_direct_absorption_at_1_per_μm_eV": 5.74, "onset_above_band_gap_eV": 0.03, "onset_of_direct_absorption_at_10_per_μm_eV": 6.69, "direct_absorption_at_589_nm_per_μm": 0, "efficiency_of_an_ideal_solar_cell_0.5_μm_thick_by_direct_absorption_percent": 0.0}, "structure": {"cell": {"a": 4.733, "c": 23.203}, "sites": [["Rb", "6c", 0, 0, 0.2459], ["Br", "3a", 0, 0, 0], ["Cl", "3b", 0, 0, 0.5]], "relaxed_in": "r²SCAN+rVV10", "starting_structure": "a calculated one from the Alexandria database"}, "ground_state": {"method": "r²SCAN+rVV10", "program": "dft", "energy_above_hull_meV_per_atom": 7, "magnetic_order": "none"}, "notes_on_the_results": {"notes": ["Every transition is moved up by 0.70 eV, which makes the least direct gap 5.71 eV, as in HSE06. That is also its band gap.", "The transition across r²SCAN+rVV10's least direct gap, at Γ, is allowed: its Kane energy 2|p|²/m is 3.41 eV, as a mean over polarisations (5.1 across c and 0.00 along c). That is summed over the 2 transitions within about 0.03 eV of the lowest. Another strong transition lies only 0.15 eV higher, and isn't counted.", "Some polarisation reaches 1 per μm at 5.72 eV, and at 5.87 eV all of them do, a spread of 0.14 eV. By axis, it is first reached at 5.72 eV across c and 5.87 eV along c.", "Up to 13 eV, the mean ε₂, smoothed by 0.1 eV, has peaks of 3.3 at 8.4 eV and 4.1 at 10.8 eV.", "Spin–orbit coupling, which is left out, narrows the least direct gap by 0.16 eV, and may move the onsets by as much."]}, "run_times": {"this_property": ["HSE06 single point (4 atoms, 32 k-points): 5 s on 16 vCPUs (Intel Xeon).", "r²SCAN+rVV10 single point with independent-particle optics (4 atoms, 108 k-points, 42 bands, k·p interpolation between the k-points): 8 s on 4 vCPUs (AMD EPYC).", "r²SCAN+rVV10 single point with independent-particle optics (4 atoms, 108 k-points, 1 k-point for the optics, 15 empty bands): 13 s on 4 vCPUs (Intel Xeon).", "Together these used 2.7 vCPU-minutes."]}}